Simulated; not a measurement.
{"formula": "Sr2InIrO6", "space_group": "C2/m", "property": "lattice thermal conductivity", "of": {"temperature_K": 300}, "method": {"name": "harmonic phonons by finite displacements in r²SCAN", "program": "Our DFT code for the forces and phonopy 4.13 for the interpolation, with our own scripts for the force constants and sums", "known_error": "In our tests of r²SCAN, 11 of 136 crystals with a measured structure had an imaginary mode, and in 7 crystals whose lowest mode was at 20i to 73i cm⁻¹, VASP's lay within 9 cm⁻¹ of it."}, "notes": ["The modes are counted in a larger cell than the crystal's primitive one, and each wave holds several of the crystal's own. So Γ, the zone's boundary and a wave that doubles the cell are here the larger cell's, and no frequency counts as the crystal's value at one of those.", "Wavevectors q are in the reciprocal axes of the conventional cell.", "The values leave out spin–orbit coupling.", "The remaining notes are on the crystal's structure and ground state.", "The magnetic orders were compared without spin–orbit coupling, which is strong on Ir, and can change which is lowest.", "r²SCAN can choose the wrong magnetic order, or give one to a crystal that really has none."], "caution": "Some of these results are doubtful; see the notes after them.", "values": {"conductivity_W_per_m_K": null}, "structure": {"cell": {"a": 9.835, "b": 5.653, "c": 5.772, "beta": 125.06}, "sites": [["Sr", "4i", 0.2481, 0, 0.7414], ["In", "2a", 0, 0, 0], ["Ir", "2d", 0, 0.5, 0.5], ["O", "4i", 0.2595, 0, 0.1804], ["O", "8j", 0.044, 0.2583, 0.3083]], "relaxed_in": "r²SCAN", "starting_structure": "a calculated one, made by putting other elements into a structure from the Materials Project or the Crystallography Open Database and relaxing it with the learned potential PET-OMat"}, "ground_state": {"method": "r²SCAN", "program": "our DFT code", "energy_above_hull_meV_per_atom": 11, "magnetic_order": "antiferromagnetic"}, "notes_on_the_results": {"notes": ["No conductivity was calculated, since the Boltzmann equation needs every phonon to be real.", "With so small a gap the electrons are smeared by 0.15 eV, as a metal's are, which can put some of them across it.", "There are imaginary modes at 2 of the 8 wavevectors that were calculated. The lowest calculated mode is 63i cm⁻¹ at q = (1, 0, −1/2). It has 52% of its kinetic energy on O and 48% on Sr. O moves furthest. So the crystal would distort at 0 K, unless zero-point motion prevents it. Heat can make such a structure stable, which harmonic phonons can't show.", "The remaining notes are on the crystal's structure and ground state.", "In its magnetic order, a distortion strains the crystal by up to 0.6% and shifts atoms by up to 0.04 Å, which is averaged out in the structure that is given.", "The ground state's band edges weren't searched for again with spin–orbit coupling, so its gap with that may be too wide.", "Without a U, the gap in r²SCAN of a compound with moments on an open d shell can be several times too narrow.", "By the formula's charges, its Ir has four 5d electrons, and in an octahedron spin–orbit coupling usually leaves such an ion with no moment (J = 0). So the real crystal may well have no moments on Ir, and no order of them. In our tests K₂OsBr₆ and Ba₂YIrO₆ kept their moments even with the coupling, though both are really non-magnetic (Warzanowski et al., doi:10.1103/PhysRevB.108.125120, 2023; and Hammerath et al., arXiv:1707.06027, 2017)."]}, "run_times": {"this_property": ["Our DFT code, r²SCAN single point, 286 runs (spin-polarised): from 51 s (40 atoms, 96 k-points) to 4.9 min (80 atoms, 48 k-points) on 16 vCPUs, summing to 11 h.", "phonopy, phonon spectrum and thermal properties from given force constants (20 atoms): 3 s on 4 vCPUs (AMD EPYC).", "phonopy, phonon density of states from given force constants (20 atoms): 2 s on 4 vCPUs (AMD EPYC).", "Together these used 179 vCPU-hours."]}}